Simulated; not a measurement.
{"molecule": "Hf(vinyl)4", "what": "The cross section and rate for the ionisation of tetravinylhafnium by electrons, with its polarisability, in the gas", "formula": "C8H12Hf", "ligands": {"vinyl": "vinyl"}, "about": "Each species is calculated as one molecule in vacuum, in its lowest form found. Molecules are chosen to fill series, and some have never been made.", "series": ["The ions of M(vinyl)4, in the gas", "The ions of HfX4, in the gas", "The ions of HfH₄₋ₙ(vinyl)ₙ, in the gas", "The ions of Hf(vinyl)₄₋ₙClₙ, in the gas", "The ions of Hf(vinyl)₄₋ₙ(NMe2)ₙ, in the gas", "The ions of Hf(vinyl)₄₋ₙ(OMe)ₙ, in the gas"], "method": {"structure": "The lowest form found of the neutral, a singlet, from starts that the learned potential OrbMol-v2 proposed. It was relaxed in ωB97X-D3(BJ), in PySCF.", "cross_section": "The binary-encounter-Bethe (BEB) model of Kim and Rudd (Phys. Rev. A 50, 3954), a formula with no fitted constant, on the binding and kinetic energies of Hartree–Fock orbitals from PySCF 2.15.1. Those are in def2-TZVP. The level with the largest share (77%) of the orbital that ωB97X-D3(BJ)'s ion lacks is moved to ωB97M-V's vertical ionisation energy, as is any that lies above that, and the others keep Hartree–Fock's energies, which are often too deep. The rates depend strongly on those levels, so they're rougher than the peak. It's the total over all the ions that a collision gives, but leaves out excitation followed by autoionisation. Orbitals of like energies are listed together. Atoms beyond Ne have that basis uncontracted, and SBKJC core potentials, after Huo and Kim (Chem. Phys. Lett. 319, 576). Ionisation from those cores is left out.", "on_G₀W₀'s_levels": "The same sum, on ωB97X-D3(BJ)'s orbitals in that basis, with their binding energies from PySCF's G₀W₀ (density-fitted, by analytic continuation), and with no level moved. Each estimates a band of the photoelectron spectrum, without spin–orbit coupling, though beyond about 20 eV a real band often breaks up into satellites. Levels that DFT puts deeper than 40 eV only keep DFT's energies, and are marked so. A level's make-up is Löwdin's, in the free atoms' orbitals.", "dipole_and_polarisability": "ωB97M-V without its VV10 term, in PySCF, with all electrons in x2c-TZVPPall and diffuse functions. The polarisability is the electronic part alone, from the dipole in small static fields."}, "checks_against_measurements": ["On 1 measured peak cross section of a transition metal's compound, BEB on Hartree–Fock's levels is off by 0.30 Å² (2.0%), but that is too few to judge. BEB on G₀W₀'s levels is off by 9.7%.", "The rates, and the cross sections away from the peak, aren't checked.", "On 23 measured first photoelectron bands of transition metals' compounds (mostly closed shells), G₀W₀ is off by a mean of 0.25 eV (2.6%) and at most 0.7 eV, which passes the limit of 5% that was set beforehand. Their deeper levels aren't checked.", "On 16 measured polarisabilities (of hydrides, halides, three metallocenes and OsO4), ωB97M-V is off by a mean of 0.31 Å³ (3.6%), which passes the limit of 6% that was set beforehand, as do its trends. It had no case like this one, so this counts as unchecked."], "vertical_ionisation_energy_eV": {"ωB97M-V": 9.41, "PBE0-D3(BJ)": 8.93, "r²SCAN-D4": 8.65, "B2GP-PLYP-D3(BJ)": 9.26, "CCSD(T)": 9.32}, "Hartree–Fock_orbitals_[binding_eV,kinetic_eV,electrons]": [[9.8, 27.2, 4], [10.6, 24.4, 2], [10.7, 28.2, 2], [10.8, 32.8, 4, "moved to the ionisation energy"], [11.0, 33.1, 2], [11.1, 27.0, 2], [14.9, 31.9, 6], [15.3, 32.0, 2], [17.0, 27.2, 6], [17.3, 24.9, 2], [20.7, 33.2, 8], [27.8, 40.5, 8], [44.5, 43.1, 6], [81.2, 33.1, 2], [305.4, 435.9, 16]], "BEB_cross_section_Å²": {"10 eV": 0.225, "12 eV": 2.03, "15 eV": 5.13, "20 eV": 10.4, "30 eV": 17.8, "50 eV": 23.5, "70 eV": 24.5, "100 eV": 23.6, "200 eV": 18.4, "500 eV": 10.7, "1000 eV": 6.44}, "its_peak": {"eV": 70, "Å²": 24.5}, "BEB_rate_coefficient_for_Maxwellian_electrons_m³_per_s": {"kT = 2 eV": {"value": 9.3e-16, "with_the_methods'_highest_and_lowest_ionisation_energies": [9.3e-16, 1.2e-15]}, "kT = 3 eV": {"value": 6.8e-15, "with_the_methods'_highest_and_lowest_ionisation_energies": [6.8e-15, 7.8e-15]}, "kT = 5 eV": {"value": 3.9e-14, "with_the_methods'_highest_and_lowest_ionisation_energies": [3.9e-14, 4.3e-14]}, "kT = 10 eV": {"value": 1.9e-13, "with_the_methods'_highest_and_lowest_ionisation_energies": [1.9e-13, 2e-13]}}, "on_G₀W₀'s_levels": {"G₀W₀_levels_[binding_eV,kinetic_eV,electrons,make-up]": [[9.6, 32.8, 4, "75% C 2p"], [9.9, 31.2, 8, "70% C 2p"], [10.4, 27.0, 2, "89% C 2p"], [10.7, 25.4, 2, "84% C 2p"], [13.6, 32.4, 6, "62% C 2p, 33% H 1s"], [13.9, 32.5, 2, "64% C 2p, 27% H 1s"], [15.6, 27.1, 8, "66% C 2p, 26% H 1s"], [18.5, 34.2, 6, "32% H 1s, 32% C 2p"], [18.6, 33.8, 2, "31% C 2p, 31% C 2s"], [23.8, 41.2, 8, "64% C 2s"], [40.4, 43.1, 6, "97% Hf 5p", "DFT's"], [72.7, 33.6, 2, "95% Hf 5s", "DFT's"], [279.4, 435.5, 16, "99% C 1s", "DFT's"]], "BEB_cross_section_Å²": {"10 eV": 0.16, "12 eV": 2.24, "15 eV": 5.69, "20 eV": 11.7, "30 eV": 19.9, "50 eV": 26.0, "70 eV": 26.9, "100 eV": 25.8, "200 eV": 20.0, "500 eV": 11.5, "1000 eV": 6.95}, "its_peak": {"eV": 68, "Å²": 26.9}, "BEB_rate_coefficient_for_Maxwellian_electrons_m³_per_s": {"kT = 2 eV": 1e-15, "kT = 3 eV": 7.5e-15, "kT = 5 eV": 4.4e-14, "kT = 10 eV": 2.1e-13}, "agreement": "Its first level, at 9.59 eV, is 2% above ωB97M-V's vertical ionisation energy without its spin–orbit shift. Its peak is 10% above that on Hartree–Fock's levels, and its rate at kT = 3 eV is 11% above theirs."}, "in_ωB97M-V": {"dipole_moment_D": 0.0, "mean_polarisability_Å³": 20.7}, "atoms_in_ωB97X-D3(BJ)_Å": "Hf 0.000 0.000 0.000; C 0.476 2.017 -1.837; C -0.217 2.074 -0.686; H 1.014 1.096 -2.143; H 0.583 2.837 -2.562; H -0.726 3.011 -0.433; C -0.306 -2.565 -0.993; C -0.673 -1.399 -1.552; H 0.130 -2.606 0.026; H -0.396 -3.556 -1.461; H -1.102 -1.419 -2.561; C -2.432 0.046 1.322; C -1.234 -0.355 1.780; H -2.572 0.360 0.267; H -3.358 0.101 1.912; H -1.155 -0.658 2.831; C 2.264 0.507 1.509; C 2.123 -0.318 0.458; H 3.176 0.626 2.113; H 1.432 1.158 1.850; H 2.981 -0.935 0.163", "run_times": ["ωB97X-D3(BJ) relaxations of a neutral species, with its vibrations, and its single points in four functionals and with spin–orbit coupling, and its ions at that structure, its Hartree–Fock orbitals and its dipole in small fields, in PySCF (21 atoms): 789 s on 16 vCPUs (AMD EPYC).", "ωB97X-D3(BJ) single points of a neutral and its cation, with the neutral's Hartree–Fock orbitals and G0W0 levels, in PySCF (21 atoms): 132 s on 16 vCPUs (Intel Xeon)."]}